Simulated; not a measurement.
{"formula": "ZnSc2S4", "space_group": "Fd-3m", "property": "point defect", "of": {"defect": "Zr on Sc's site"}, "method": {"name": "HSE06 supercell at one k-point, with the atoms held where r²SCAN left them after a search in PBEsol, and corrected for its size", "program": "VASP 6.6.1, with our DFT code for the band gap and the permittivities, and pydefect 0.10.1 for the correction", "known_error": "Twenty donors' levels were 0.13 eV from measured ones on average, but the eight deeper than 0.1 eV were 0.3 off and the worst 1.2."}, "notes": ["Charges from +1 to −1 were calculated, in a supercell of 56 atoms whose images lie 10.5 Å apart. There, at one mean-value k-point, away from Γ, VASP relaxed seven defect structures with PBEsol, and then, with r²SCAN, the best at each charge that the defect held. A relaxation stops, often at its first step in the second functional, once it is predicted to gain under 4 meV more in the first or 8 meV in the second, and that gain is counted. One that runs out of steps may have up to 50 meV left. The size correction (after Kumagai and Oba) uses a static permittivity of 15.4.", "Only the nearest neighbours are listed, so longer bonds may be left out.", "A shallow level's depth isn't the hybrid's own, since the model takes its mass and permittivity from the study in r²SCAN."], "caution": "Some of these results are doubtful; see the notes after them.", "values": {"host_band_gap_eV": 1.57, "stable_charges": [1, 0], "transition_levels": [{"charges": "+1/0", "above_valence_band_eV": 1.55, "below_conduction_band_eV": 0.02, "kind": "shallow donor"}]}, "structure": {"origin_choice": 2, "cell": {"a": 10.491}, "sites": [["Zn", "8a", 0.125, 0.125, 0.125], ["Sc", "16d", 0.5, 0.5, 0.5], ["S", "32e", 0.2545, 0.2545, 0.2545]], "relaxed_in": "r²SCAN", "starting_structure": "a calculated one from the Materials Project"}, "ground_state": {"method": "r²SCAN", "program": "our DFT code", "energy_above_hull_meV_per_atom": 3, "magnetic_order": "none"}, "notes_on_the_results": {"notes": ["VASP then ran HSE06 on two of the defect's structures and on the perfect cell, with the atoms held. Those are the states that were stable in r²SCAN or might become so, with any other spin that lay lowest in PBEsol but that neither of the two could hold, and the hybrid hasn't tested any other charge. The valence-band top is the perfect cell's highest level, moved by r²SCAN's step from its k-point to the true top, and the gap of 1.6 eV is HSE06's by our DFT code.", "As the Fermi level rises through the gap, the defect's charge goes from +1 to 0. (+1/0) is shallow: no deeper state of its electron was found, and a hydrogen-like model with a calculated band mass of 0.32 free-electron masses binds it by roughly 0.018 eV. No negative state was found to be stable in the gap.", "Counting from the valence-band top, the study from r²SCAN's energies, in the same gap, has (+1/0) shallow, about 0.018 eV from the conduction-band bottom by a hydrogen-like model.", "At a charge of +1, it has 6 S at 2.57 Å, where Sc had 6 S at 2.58 Å.", "Where Zr has a partly filled d or f shell, its levels are less sure, since its structures and spins come from semilocal functionals, and a hybrid too can misplace such a shell. At a charge of −1 the extra electrons spread widely from each of the search's usual starting structures that settled in PBEsol, whose conduction band lies too low. So two distorted starting structures were relaxed again at a k-point where that band lies 0.83 eV higher. None gave a settled structure with those electrons localised in the gap. A DX centre isn't ruled out.", "The remaining notes are on the crystal's structure and ground state.", "Learned potentials relaxed some other structures of this formula and put them higher, and DFT didn't calculate them, so one may still be lower.", "At its size, the gap in r²SCAN is typically 20 to 40% too narrow, by our tests, and can be under half the real one."]}, "run_times": {"this_property": ["Our DFT code, r²SCAN single point (14 atoms, 3×3×3 k-mesh): 7 s on 4 vCPUs (AMD EPYC).", "Our DFT code, HSE06 single point (14 atoms, 4×4×4 k-mesh): 33 s on 16 vCPUs (AMD EPYC).", "Our DFT code, r²SCAN single point with band energies (14 atoms, 4×4×4 k-mesh, bands at 4 k-points): 10 s on 4 vCPUs (AMD EPYC).", "Our DFT code, r²SCAN DFPT Γ-point phonons, permittivity and Born charges with their ground state (14 atoms, 5×5×5 k-mesh, further k-points of its own for the field's response): 49 s on 16 vCPUs (AMD EPYC).", "pydefect, finite-size charge corrections, 7 runs: 2 to 4 s each on 4 vCPUs, summing to 19 s.", "Its runs, timed or not, include those on the perfect crystal, and the semilocal search for the defect's structures."]}}